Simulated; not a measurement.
{"formula": "SrMgO2", "space_group": "Pnma", "property": "orbital make-up of the electronic states", "method": {"name": "r²SCAN, with Löwdin's projections of the states", "program": "our DFT code", "known_error": "In our tests on 61 crystals, our DFT code and VASP agreed within 0.05 eV on a centre and 1 point on a share nine times in ten, but another choice of orbitals often changes a share by 10 to 60% of itself, and typically moves a centre by 0.1 eV, or by 0.3 for an early metal's d and 0.7 for a metal's p."}, "notes": ["Our DFT code projects the states on free atoms' orbitals, made orthogonal by Löwdin's method, and our own script averages over energy, so counts and shares are approximate.", "A shell's centre is the mean energy of the middle 80% of its filled states, over all its element's atoms, and its marks are the means around their 10% and 90% points. Its count includes its share of the bonds, so a formally empty shell has one too.", "What a shell has below the lowest energy that is counted, as in the 2s bands of N, O and F, is left out, so its count can be short.", "Energies are from the valence-band top, and states are counted down to −12 eV. A shell may have gaps between its marks, so its centre is a mean and needn't be a level. Weight in a distant band can pull a mark far out, and the centre too.", "The shares of the highest filled and the lowest empty state are means over any states that are degenerate with them. Those within 0.3 eV can differ, since a flatter band nearby can outweigh that state.", "The empty d shell of Sr is projected on for the shares, and not for the counts.", "The d shell of Sr is wide enough to take in part of the neighbours' states, so its weight in the filled states can be too high.", "The remaining notes are on the crystal's structure and ground state.", "The gap in r²SCAN is typically 20 to 30% too narrow, by our tests."], "caution": "Some of these results are doubtful; see the notes after them.", "values": {"filled_shells": {"O 2p": {"electrons_per_atom": 5.5, "centre_eV": -1.22, "lower_mark_eV": -2.5, "upper_mark_eV": -0.4}}, "shares_within_0.3_eV_of_the_valence_band_top_percent": {"O 2p": 95, "Sr 4d": 2, "the rest": 2}, "shares_within_0.3_eV_of_the_conduction_band_bottom_percent": {"Sr 4d": 9, "O 2p": 5, "the rest": 87}, "shares_of_the_highest_filled_state_percent": {"O 2p": 96, "Sr 4d": 2, "the rest": 2}, "shares_of_the_lowest_empty_state_percent": {"Sr 4d": 7, "O 2p": 2, "the rest": 92}}, "structure": {"cell": {"a": 5.828, "b": 3.35, "c": 11.313}, "sites": [["Sr", "4c", 0.1723, 0.25, 0.1309], ["Mg", "4c", 0.3152, 0.25, 0.8685], ["O", "4c", 0.0712, 0.25, 0.7435], ["O", "4c", 0.25, 0.25, 0.4585]], "relaxed_in": "r²SCAN", "starting_structure": "a calculated one from the Open Quantum Materials Database"}, "ground_state": {"method": "r²SCAN", "program": "our DFT code", "energy_above_hull_meV_per_atom": 104, "magnetic_order": "none"}, "notes_on_the_results": {"notes": ["The rest of the states lies in shells that aren't named, such as most elements' outer s, or in no orbital, as between the atoms. At the conduction-band bottom it is so large that the named shells are a poor description. Most metals' empty p shells aren't projected on, so their neighbours' counts and shares take in part of that weight.", "The remaining notes are on the crystal's structure and ground state.", "Started from a learned potential's guess instead, DFT relaxes the crystal into another form, with space group Pnma and 13.22 Å³ per atom, which is 17 meV per atom lower, and which the energy above the hull doesn't count."]}, "run_times": {"this_property": ["Our DFT code, r²SCAN single point with density of states, 2 runs (16 atoms, 120 k-points, 850-point k-mesh for the density of states): 16 to 19 s each on 16 vCPUs (AMD EPYC).", "Of these, the runs added for the analysis of the shells (methods run: r²SCAN) used 5.1 vCPU-minutes.", "Of these, the runs added for the analysis of the band edges (methods run: r²SCAN) used 4.3 vCPU-minutes.", "A calculation may also rest on runs that weren't added for it."]}}